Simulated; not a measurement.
{"formula": "Zr4Mo3", "space_group": "P6/mmm", "property": "electric field gradients and quadrupole couplings", "method": {"name": "r²SCAN", "program": "dft", "known_error": "In our tests on 74 crystals, 83 quadrupole couplings of various elements lay typically 10% from the measured ones, and within 25% four times in five, though small ones can be far off."}, "notes": ["The gradients are for atoms at rest. Vzz is the tensor's principal value of largest size. A coupling is the size of eQVzz/h, for the isotope's tabulated quadrupole moment Q (Stone, IAEA, INDC(NDS)-0833, 2021). A site's number counts its element's sites in the structure's order."], "caution": "Some of these results are doubtful; see the notes after them.", "values": {"sites": {"Zr1": {"Vzz_1e21_V_per_m2": -7.16, "asymmetry": 0.0, "isotope": "91Zr", "quadrupole_coupling_size_MHz": 30.5, "highest_NQR_line_MHz": 9.15}, "Zr2": {"Vzz_1e21_V_per_m2": 12.2, "asymmetry": 0.0, "isotope": "91Zr", "quadrupole_coupling_size_MHz": 51.9, "highest_NQR_line_MHz": 15.6}, "Mo": {"Vzz_1e21_V_per_m2": -7.03, "asymmetry": 0.2, "Vzz_axis": "along c", "isotope": "95Mo", "quadrupole_coupling_size_MHz": 3.74, "highest_NQR_line_MHz": 1.11}}}, "structure": {"cell": {"a": 5.23, "c": 5.79}, "sites": [["Zr", "2c", "1/3", "2/3", 0], ["Zr", "2e", 0, 0, 0.2371], ["Mo", "3g", 0.5, 0, 0.5]], "relaxed_in": "r²SCAN", "starting_structure": "a calculated one from the Alexandria database"}, "ground_state": {"method": "r²SCAN", "program": "dft", "energy_above_hull_meV_per_atom": 43, "magnetic_order": "none"}, "notes_on_the_results": {"notes": ["By Löwdin's projections, Mo's d orbitals hold 5.42 electrons, and dxy + dx²−y² − (dxz + dyz)/2 − dz² is +0.02, with z along the axis of Vzz. These counts move charge from anions to cations, so they compare only between sites with like neighbours, and to about 0.03 electron. A positive imbalance makes Vzz more positive, but uneven p orbitals, which aren't counted, often outweigh it.", "At Zr1 and Zr2, a coarser mesh of k-points may change the gradient by up to a quarter, or by 0.04 × 10²¹ V/m² where it is small."]}, "run_times": {"this_property": ["r²SCAN single point with electric field gradients (7 atoms, 3,584 k-points): 9 s on 16 vCPUs (AMD EPYC).", "r²SCAN single point with electric field gradients (7 atoms, 1,584 k-points): 14 s on 4 vCPUs (AMD EPYC).", "r²SCAN single point (7 atoms, 900 k-points): 14 s on 4 vCPUs (AMD EPYC).", "Together these used 4.3 vCPU-minutes."]}}